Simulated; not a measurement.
{"series": "Ions by the loss of Br from GaMe₃₋ₙBrₙ, in the gas", "what_changes": "the number of Me ligands that Br replaces, n", "about": "These values are gathered from the members' own records, and the series may have further members that aren't given here. A pair of members is compared in the methods that have both. The methods disagree on it if two put it in opposite orders, each by more than any stated margin, and it's otherwise too close to tell if one is within that margin. Signs are counted likewise. A percentage is null where the mean size is within the margin. Agreement between methods doesn't show that they're right.", "quantities": [{"quantity": "the threshold at 0 K of dissociative attachment, with the electron on what is lost, in eV", "methods_and_checks": ["A threshold is the least energy that an electron has to bring for the parts at rest, with no barrier or resonance calculated, and a negative one means that the step gives out energy. Single points in PySCF, in a triple-zeta basis with diffuse functions (quadruple zeta for CCSD(T)), on ωB97X-D3(BJ) structures, with a shared spin–orbit shift and, unless the value is vertical, zero-point energy. A member may never have been made. Each ion has the lowest form that any start reached. Other isomers weren't searched for, and may lie lower. Thresholds of attachment aren't checked against measurements."], "members": [{"member": "e⁻ + GaMe2Br → GaMe2 + Br⁻", "ωB97M-V": 0.82, "PBE0-D3(BJ)": 0.84, "r²SCAN-D4": 0.8, "B2GP-PLYP-D3(BJ)": 0.9, "CCSD(T)": 0.88}, {"member": "e⁻ + GaMeBr2 → GaMeBr + Br⁻", "ωB97M-V": 0.46, "PBE0-D3(BJ)": 0.48, "r²SCAN-D4": 0.44, "B2GP-PLYP-D3(BJ)": 0.55, "CCSD(T)": 0.53}, {"member": "e⁻ + GaBr3 → GaBr2 + Br⁻", "ωB97M-V": 0.16, "PBE0-D3(BJ)": 0.18, "r²SCAN-D4": 0.14, "B2GP-PLYP-D3(BJ)": 0.25, "CCSD(T)": 0.25}], "agreement": {"margin": 0.05, "all methods": {"on_each_member's_sign": {"agree": 3, "disagree": 0}, "on_each_pair's_order": {"agree": 3, "disagree": 0}}, "PBE0-D3(BJ) against ωB97M-V": {"on_each_member's_sign": {"agree": 3, "disagree": 0}, "on_each_pair's_order": {"agree": 3, "disagree": 0}, "mean_difference": 0.02, "mean_absolute_difference_as_percent_of_the_mean_size": 4.2, "mean_absolute_difference_in_changes_between_members_as_percent_of_their_mean_size": 0.0}, "r²SCAN-D4 against ωB97M-V": {"on_each_member's_sign": {"agree": 3, "disagree": 0}, "on_each_pair's_order": {"agree": 3, "disagree": 0}, "mean_difference": -0.02, "mean_absolute_difference_as_percent_of_the_mean_size": 4.2, "mean_absolute_difference_in_changes_between_members_as_percent_of_their_mean_size": 0.0}, "B2GP-PLYP-D3(BJ) against ωB97M-V": {"on_each_member's_sign": {"agree": 3, "disagree": 0}, "on_each_pair's_order": {"agree": 3, "disagree": 0}, "mean_difference": 0.0867, "mean_absolute_difference_as_percent_of_the_mean_size": 18.1, "mean_absolute_difference_in_changes_between_members_as_percent_of_their_mean_size": 1.5}, "CCSD(T) against ωB97M-V": {"on_each_member's_sign": {"agree": 3, "disagree": 0}, "on_each_pair's_order": {"agree": 3, "disagree": 0}, "mean_difference": 0.0733, "mean_absolute_difference_as_percent_of_the_mean_size": 15.3, "mean_absolute_difference_in_changes_between_members_as_percent_of_their_mean_size": 4.5}}}, {"quantity": "the threshold at 0 K of dissociative ionisation, in eV", "methods_and_checks": ["A threshold is the least energy that an electron has to bring for the parts at rest, with no barrier or resonance calculated, and a negative one means that the step gives out energy. Single points in PySCF, in a triple-zeta basis with diffuse functions (quadruple zeta for CCSD(T)), on ωB97X-D3(BJ) structures, with a shared spin–orbit shift and, unless the value is vertical, zero-point energy. A member may never have been made. Each ion has the lowest form that any start reached. Other isomers weren't searched for, and may lie lower. The check that follows covers only the members that are marked as within it. On 16 measured thresholds of dissociative ionisation (of halomethanes, three hydrides and three carbonyls), ωB97M-V is off by a mean of 0.25 eV (2.1%), which passes the limit of 3% that was set beforehand, as do its trends."], "members": [{"member": "e⁻ + GaMe2Br → GaMe2⁺ + Br + 2 e⁻", "ωB97M-V": 9.94, "PBE0-D3(BJ)": 10.01, "r²SCAN-D4": 10.13, "B2GP-PLYP-D3(BJ)": 10.01, "CCSD(T)": 10.09}, {"member": "e⁻ + GaMeBr2 → GaMeBr⁺ + Br + 2 e⁻", "ωB97M-V": 10.55, "PBE0-D3(BJ)": 10.63, "r²SCAN-D4": 10.74, "B2GP-PLYP-D3(BJ)": 10.6, "CCSD(T)": 10.67}, {"member": "e⁻ + GaBr3 → GaBr2⁺ + Br + 2 e⁻", "ωB97M-V": 11.22, "PBE0-D3(BJ)": 11.3, "r²SCAN-D4": 11.41, "B2GP-PLYP-D3(BJ)": 11.26, "CCSD(T)": 11.31}], "agreement": {"margin": 0.05, "all methods": {"on_each_member's_sign": {"agree": 3, "disagree": 0}, "on_each_pair's_order": {"agree": 3, "disagree": 0}}, "PBE0-D3(BJ) against ωB97M-V": {"on_each_member's_sign": {"agree": 3, "disagree": 0}, "on_each_pair's_order": {"agree": 3, "disagree": 0}, "mean_difference": 0.0767, "mean_absolute_difference_as_percent_of_the_mean_size": 0.7, "mean_absolute_difference_in_changes_between_members_as_percent_of_their_mean_size": 0.8}, "r²SCAN-D4 against ωB97M-V": {"on_each_member's_sign": {"agree": 3, "disagree": 0}, "on_each_pair's_order": {"agree": 3, "disagree": 0}, "mean_difference": 0.19, "mean_absolute_difference_as_percent_of_the_mean_size": 1.8, "mean_absolute_difference_in_changes_between_members_as_percent_of_their_mean_size": 0.0}, "B2GP-PLYP-D3(BJ) against ωB97M-V": {"on_each_member's_sign": {"agree": 3, "disagree": 0}, "on_each_pair's_order": {"agree": 3, "disagree": 0}, "mean_difference": 0.0533, "mean_absolute_difference_as_percent_of_the_mean_size": 0.5, "mean_absolute_difference_in_changes_between_members_as_percent_of_their_mean_size": 2.3}, "CCSD(T) against ωB97M-V": {"on_each_member's_sign": {"agree": 3, "disagree": 0}, "on_each_pair's_order": {"agree": 3, "disagree": 0}, "mean_difference": 0.12, "mean_absolute_difference_as_percent_of_the_mean_size": 1.1, "mean_absolute_difference_in_changes_between_members_as_percent_of_their_mean_size": 4.7}}}, {"quantity": "the threshold at 0 K of dissociative attachment, with the electron on what remains, in eV", "methods_and_checks": ["A threshold is the least energy that an electron has to bring for the parts at rest, with no barrier or resonance calculated, and a negative one means that the step gives out energy. Single points in PySCF, in a triple-zeta basis with diffuse functions (quadruple zeta for CCSD(T)), on ωB97X-D3(BJ) structures, with a shared spin–orbit shift and, unless the value is vertical, zero-point energy. A member may never have been made. Each ion has the lowest form that any start reached. Other isomers weren't searched for, and may lie lower. Thresholds of attachment aren't checked against measurements."], "members": [{"member": "e⁻ + GaMe2Br → GaMe2⁻ + Br", "ωB97M-V": 3.07, "PBE0-D3(BJ)": 3.22, "r²SCAN-D4": 3.24, "B2GP-PLYP-D3(BJ)": 3.2, "CCSD(T)": 3.09}, {"member": "e⁻ + GaMeBr2 → GaMeBr⁻ + Br", "ωB97M-V": 1.69, "PBE0-D3(BJ)": 1.88, "r²SCAN-D4": 1.93, "B2GP-PLYP-D3(BJ)": 1.86, "CCSD(T)": 1.76}, {"member": "e⁻ + GaBr3 → GaBr2⁻ + Br", "ωB97M-V": 0.23, "PBE0-D3(BJ)": 0.41, "r²SCAN-D4": 0.47, "B2GP-PLYP-D3(BJ)": 0.41, "CCSD(T)": 0.35}], "agreement": {"margin": 0.05, "all methods": {"on_each_member's_sign": {"agree": 3, "disagree": 0}, "on_each_pair's_order": {"agree": 3, "disagree": 0}}, "PBE0-D3(BJ) against ωB97M-V": {"on_each_member's_sign": {"agree": 3, "disagree": 0}, "on_each_pair's_order": {"agree": 3, "disagree": 0}, "mean_difference": 0.173, "mean_absolute_difference_as_percent_of_the_mean_size": 10.4, "mean_absolute_difference_in_changes_between_members_as_percent_of_their_mean_size": 1.4}, "r²SCAN-D4 against ωB97M-V": {"on_each_member's_sign": {"agree": 3, "disagree": 0}, "on_each_pair's_order": {"agree": 3, "disagree": 0}, "mean_difference": 0.217, "mean_absolute_difference_as_percent_of_the_mean_size": 13.0, "mean_absolute_difference_in_changes_between_members_as_percent_of_their_mean_size": 2.5}, "B2GP-PLYP-D3(BJ) against ωB97M-V": {"on_each_member's_sign": {"agree": 3, "disagree": 0}, "on_each_pair's_order": {"agree": 3, "disagree": 0}, "mean_difference": 0.16, "mean_absolute_difference_as_percent_of_the_mean_size": 9.6, "mean_absolute_difference_in_changes_between_members_as_percent_of_their_mean_size": 1.8}, "CCSD(T) against ωB97M-V": {"on_each_member's_sign": {"agree": 3, "disagree": 0}, "on_each_pair's_order": {"agree": 3, "disagree": 0}, "mean_difference": 0.07, "mean_absolute_difference_as_percent_of_the_mean_size": 4.2, "mean_absolute_difference_in_changes_between_members_as_percent_of_their_mean_size": 3.5}}}]}